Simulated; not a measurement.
{"series": "Wet etching by NH₃, with 3 further water molecules: Si–OSi(OH)₃, with OH or F on the centre", "what_changes": "the number of F groups on the centre", "about": "These values are gathered from the members' own records, and the series may have further members that aren't given here. A pair of members is compared in the methods that have both. The methods disagree on it if two put it in opposite orders, each by more than any stated margin, and it's otherwise too close to tell if one is within that margin. Signs are counted likewise. A percentage is null where the mean size is within the margin. Agreement between methods doesn't show that they're right.", "quantities": [{"quantity": "the free-energy barrier at 25 °C, in kJ/mol, as the largest rise from the separate reactants, their complex or an intermediate", "methods_and_checks": ["Each cluster is a free molecule, whose name gives the bond that breaks after a dash, or as atoms 1 and 2 of its SMILES, and one step's rate isn't a film's etch rate. The functionals' values are def2-TZVPD single points by PySCF 2.15.1, in SMD water unless another continuum is named, on B3LYP-D4's structures, which a learned potential proposed, and with B3LYP-D4's vibrations. Any CCSD(T) is Psi4 1.11's DLPNO, with MP2's correction to the basis limit and ωB97M-V's solvation. The separate reactants are the cluster alone, and the etchant with its waters, each at 1 mol/L but for water, which is pure. Every method's barrier is along the path whose top is the lowest found by ωB97M-V, though it may start from a minimum beside that path, and every method's highest free energy is on that same path, which needn't be the lowest by the other methods. These calculations missed their check against measurements. ωB97M-V's barriers are 13 kJ/mol (17%) off on average for molecules in water, and order 49 of 53 clearly different pairs rightly, but its differences are about as far off as the measured ones are large. Against films' etch rates it's 27 kJ/mol (30%) off for Si, Ge and their compounds, and 44 (54%) too low for metals' oxides. It orders only 24 of 35 clear pairs of films rightly, and wrongly makes nitride faster than silica in dilute HF, and Ge slower than Si in H₂O₂."], "members": [{"member": "Si(OH)₃–OSi(OH)₃", "note": "Associative.", "ωB97M-V": 100.2, "PBE0-D3(BJ)": 92.2, "r²SCAN-D4": 88.1, "LC-ωPBE-D3(BJ)": 100.0, "ωB97M-V in C-PCM": 100.1}, {"member": "Si(OH)₂F–OSi(OH)₃", "note": "Associative.", "ωB97M-V": 84.4, "PBE0-D3(BJ)": 90.9, "r²SCAN-D4": 86.9, "LC-ωPBE-D3(BJ)": 82.7, "ωB97M-V in C-PCM": 90.5}], "agreement": {"margin": 4.0, "all methods": {"on_each_member's_sign": {"agree": 2, "disagree": 0}, "on_each_pair's_order": {"agree": 0, "disagree": 0, "too_close_to_tell": 1}}, "PBE0-D3(BJ) against ωB97M-V": {"on_each_member's_sign": {"agree": 2, "disagree": 0}, "on_each_pair's_order": {"agree": 0, "disagree": 0, "too_close_to_tell": 1}, "mean_difference": -0.75, "mean_absolute_difference_as_percent_of_the_mean_size": 7.9, "mean_absolute_difference_in_changes_between_members_as_percent_of_their_mean_size": 91.8}, "r²SCAN-D4 against ωB97M-V": {"on_each_member's_sign": {"agree": 2, "disagree": 0}, "on_each_pair's_order": {"agree": 0, "disagree": 0, "too_close_to_tell": 1}, "mean_difference": -4.8, "mean_absolute_difference_as_percent_of_the_mean_size": 7.9, "mean_absolute_difference_in_changes_between_members_as_percent_of_their_mean_size": 92.4}, "LC-ωPBE-D3(BJ) against ωB97M-V": {"on_each_member's_sign": {"agree": 2, "disagree": 0}, "on_each_pair's_order": {"agree": 1, "disagree": 0}, "mean_difference": -0.95, "mean_absolute_difference_as_percent_of_the_mean_size": 1.0, "mean_absolute_difference_in_changes_between_members_as_percent_of_their_mean_size": 9.5}, "ωB97M-V in C-PCM against ωB97M-V": {"on_each_member's_sign": {"agree": 2, "disagree": 0}, "on_each_pair's_order": {"agree": 1, "disagree": 0}, "mean_difference": 3.0, "mean_absolute_difference_as_percent_of_the_mean_size": 3.4, "mean_absolute_difference_in_changes_between_members_as_percent_of_their_mean_size": 39.2}}}, {"quantity": "the path's highest free energy above the separate reactants at 25 °C, in kJ/mol", "methods_and_checks": ["Each cluster is a free molecule, whose name gives the bond that breaks after a dash, or as atoms 1 and 2 of its SMILES, and one step's rate isn't a film's etch rate. The functionals' values are def2-TZVPD single points by PySCF 2.15.1, in SMD water unless another continuum is named, on B3LYP-D4's structures, which a learned potential proposed, and with B3LYP-D4's vibrations. Any CCSD(T) is Psi4 1.11's DLPNO, with MP2's correction to the basis limit and ωB97M-V's solvation. The separate reactants are the cluster alone, and the etchant with its waters, each at 1 mol/L but for water, which is pure. Every method's barrier is along the path whose top is the lowest found by ωB97M-V, though it may start from a minimum beside that path, and every method's highest free energy is on that same path, which needn't be the lowest by the other methods. These calculations missed their check against measurements. ωB97M-V's barriers are 13 kJ/mol (17%) off on average for molecules in water, and order 49 of 53 clearly different pairs rightly, but its differences are about as far off as the measured ones are large. Against films' etch rates it's 27 kJ/mol (30%) off for Si, Ge and their compounds, and 44 (54%) too low for metals' oxides. It orders only 24 of 35 clear pairs of films rightly, and wrongly makes nitride faster than silica in dilute HF, and Ge slower than Si in H₂O₂."], "members": [{"member": "Si(OH)₃–OSi(OH)₃", "ωB97M-V": 100.2, "PBE0-D3(BJ)": 92.2, "r²SCAN-D4": 85.2, "LC-ωPBE-D3(BJ)": 100.0, "ωB97M-V in C-PCM": 100.1}, {"member": "Si(OH)₂F–OSi(OH)₃", "ωB97M-V": 84.4, "PBE0-D3(BJ)": 85.2, "r²SCAN-D4": 77.5, "LC-ωPBE-D3(BJ)": 82.7, "ωB97M-V in C-PCM": 90.5}], "agreement": {"margin": 4.0, "all methods": {"on_each_member's_sign": {"agree": 2, "disagree": 0}, "on_each_pair's_order": {"agree": 1, "disagree": 0}}, "PBE0-D3(BJ) against ωB97M-V": {"on_each_member's_sign": {"agree": 2, "disagree": 0}, "on_each_pair's_order": {"agree": 1, "disagree": 0}, "mean_difference": -3.6, "mean_absolute_difference_as_percent_of_the_mean_size": 4.8, "mean_absolute_difference_in_changes_between_members_as_percent_of_their_mean_size": 55.7}, "r²SCAN-D4 against ωB97M-V": {"on_each_member's_sign": {"agree": 2, "disagree": 0}, "on_each_pair's_order": {"agree": 1, "disagree": 0}, "mean_difference": -11.0, "mean_absolute_difference_as_percent_of_the_mean_size": 11.9, "mean_absolute_difference_in_changes_between_members_as_percent_of_their_mean_size": 51.3}, "LC-ωPBE-D3(BJ) against ωB97M-V": {"on_each_member's_sign": {"agree": 2, "disagree": 0}, "on_each_pair's_order": {"agree": 1, "disagree": 0}, "mean_difference": -0.95, "mean_absolute_difference_as_percent_of_the_mean_size": 1.0, "mean_absolute_difference_in_changes_between_members_as_percent_of_their_mean_size": 9.5}, "ωB97M-V in C-PCM against ωB97M-V": {"on_each_member's_sign": {"agree": 2, "disagree": 0}, "on_each_pair's_order": {"agree": 1, "disagree": 0}, "mean_difference": 3.0, "mean_absolute_difference_as_percent_of_the_mean_size": 3.4, "mean_absolute_difference_in_changes_between_members_as_percent_of_their_mean_size": 39.2}}}, {"quantity": "the free energy of the whole reaction with the neutral reagent, between separate molecules with no explicit water at 25 °C, in kJ/mol", "methods_and_checks": ["Each cluster is a free molecule, whose name gives the bond that breaks after a dash, or as atoms 1 and 2 of its SMILES, and one step's rate isn't a film's etch rate. The functionals' values are def2-TZVPD single points by PySCF 2.15.1, in SMD water unless another continuum is named, on B3LYP-D4's structures, which a learned potential proposed, and with B3LYP-D4's vibrations. Any CCSD(T) is Psi4 1.11's DLPNO, with MP2's correction to the basis limit and ωB97M-V's solvation. The separate reactants are the cluster alone, and the etchant with its waters, each at 1 mol/L but for water, which is pure.", "Against eight measured equilibria, ωB97M-V's net reactions are 28 kJ/mol (109%) too favourable for the four in which HF replaces a borate's OH, and 6 (47%) off on average for the rest."], "members": [{"member": "Si(OH)₃–OSi(OH)₃", "ωB97M-V": 44.4, "PBE0-D3(BJ)": 42.4, "r²SCAN-D4": 46.5, "LC-ωPBE-D3(BJ)": 43.0, "CCSD(T)": 46.6, "ωB97M-V in C-PCM": 51.0}, {"member": "Si(OH)₂F–OSi(OH)₃", "ωB97M-V": 42.1, "PBE0-D3(BJ)": 40.6, "r²SCAN-D4": 44.9, "LC-ωPBE-D3(BJ)": 40.3, "CCSD(T)": 45.6, "ωB97M-V in C-PCM": 49.0}, {"member": "SiF₃–OSi(OH)₃", "ωB97M-V": 30.4, "PBE0-D3(BJ)": 29.0, "r²SCAN-D4": 33.7, "LC-ωPBE-D3(BJ)": 28.1, "CCSD(T)": 34.6, "ωB97M-V in C-PCM": 38.2}], "agreement": {"margin": 4.0, "all methods": {"on_each_member's_sign": {"agree": 3, "disagree": 0}, "on_each_pair's_order": {"agree": 2, "disagree": 0, "too_close_to_tell": 1}}, "PBE0-D3(BJ) against ωB97M-V": {"on_each_member's_sign": {"agree": 3, "disagree": 0}, "on_each_pair's_order": {"agree": 2, "disagree": 0, "too_close_to_tell": 1}, "mean_difference": -1.63, "mean_absolute_difference_as_percent_of_the_mean_size": 4.2, "mean_absolute_difference_in_changes_between_members_as_percent_of_their_mean_size": 4.3}, "r²SCAN-D4 against ωB97M-V": {"on_each_member's_sign": {"agree": 3, "disagree": 0}, "on_each_pair's_order": {"agree": 2, "disagree": 0, "too_close_to_tell": 1}, "mean_difference": 2.73, "mean_absolute_difference_as_percent_of_the_mean_size": 7.0, "mean_absolute_difference_in_changes_between_members_as_percent_of_their_mean_size": 8.6}, "LC-ωPBE-D3(BJ) against ωB97M-V": {"on_each_member's_sign": {"agree": 3, "disagree": 0}, "on_each_pair's_order": {"agree": 2, "disagree": 0, "too_close_to_tell": 1}, "mean_difference": -1.83, "mean_absolute_difference_as_percent_of_the_mean_size": 4.7, "mean_absolute_difference_in_changes_between_members_as_percent_of_their_mean_size": 6.4}, "CCSD(T) against ωB97M-V": {"on_each_member's_sign": {"agree": 3, "disagree": 0}, "on_each_pair's_order": {"agree": 2, "disagree": 0, "too_close_to_tell": 1}, "mean_difference": 3.3, "mean_absolute_difference_as_percent_of_the_mean_size": 8.5, "mean_absolute_difference_in_changes_between_members_as_percent_of_their_mean_size": 14.3}, "ωB97M-V in C-PCM against ωB97M-V": {"on_each_member's_sign": {"agree": 3, "disagree": 0}, "on_each_pair's_order": {"agree": 2, "disagree": 0, "too_close_to_tell": 1}, "mean_difference": 7.1, "mean_absolute_difference_as_percent_of_the_mean_size": 18.2, "mean_absolute_difference_in_changes_between_members_as_percent_of_their_mean_size": 8.6}}}]}